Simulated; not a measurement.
{"formula": "Ag3PdF6", "space_group": "P2_1/c", "property": "lattice thermal conductivity", "of": {"temperature_K": 600}, "method": {"name": "the phonons' Boltzmann equation with three-phonon, four-phonon and isotope scattering but none by spins, and wave-like tunnelling between branches, on forces from r²SCAN", "program": "The DFT code, phono3py 4.13 and FourPhonon 1.3, with our own scripts for the force constants", "known_error": "In our tests near 300 K, some in PBEsol, crystals that were too anharmonic for this method or had imaginary modes came out at 0.3 to 4 times the measured value."}, "notes": ["The crystal is taken as perfectly ordered, and any mixing of its elements on one kind of site, as in a solid solution, would usually lower the conductivity, and greatly if their masses differ widely.", "The forces are those of the ferromagnetic state that was calculated, at 0 K. Heat that the spins carry is left out, and so is their scattering of phonons. That scattering would lower the lattice's part, above all where the spins are disordered. In our test at 300 K, MnF₂, MnO and MnTe, and NiO and Fe₂O₃ with a U, came out at 0.7 to 1.4 times their measured conductivities, but Cr₂O₃ at 3.4 times.", "An element's sites are numbered in the order in which the structure lists them.", "Wavevectors q are in the reciprocal axes of the conventional cell.", "The remaining notes are on the crystal's structure and ground state.", "r²SCAN can choose the wrong magnetic order, or give one to a crystal that really has none."], "caution": "Some of these results are doubtful; see the notes after them.", "values": {"conductivity_W_per_m_K": null}, "structure": {"cell": {"a": 5.717, "b": 6.164, "c": 9.746, "beta": 122.86}, "sites": [["Ag", "2a", 0, 0, 0], ["Ag", "4e", 0.214, 0.0645, 0.7463], ["Pd", "2d", 0.5, 0, 0.5], ["F", "4e", 0.1779, 0.1734, 0.4615], ["F", "4e", 0.227, 0.7155, 0.412], ["F", "4e", 0.4027, 0.0669, 0.275]], "relaxed_in": "r²SCAN", "starting_structure": "a calculated one from the Alexandria database"}, "ground_state": {"method": "r²SCAN", "program": "dft", "energy_above_hull_meV_per_atom": 7, "magnetic_order": "ferromagnetic"}, "notes_on_the_results": {"notes": ["Those differ slightly, which adds to the error of any difference between the runs, and can by itself fail a check.", "The conductivity isn't settled, since in displacements as large as thermal motion's at 600 K the cubic forces are 39.3% of the harmonic ones, and we trust force constants of the lattice at rest only up to 30%. The fitted force constants give no imaginary phonon.", "Its phonons' widths are on average 46.1% of their frequencies, counting none as over 100%, where we trust this perturbation theory only up to 8%. Without four-phonon scattering, whose calculated rates are unsure once they are so high, the mean width would be 27.0%. The solution itself came to 0.59 W/(m K), as a mean over directions. That and the figures below may be far off, and count as no values. In our tests, crystals that were too anharmonic mostly came out at 0.4 to 0.9 times their measured conductivities, but CuI at 4 times. The force constants were fitted to the forces in 70 randomly displaced supercells, with Born charges found by perturbation theory with PBEsol+U, on the crystal as relaxed in that, with a U of 3.5 eV on Pd.", "By direction, the solution came to 0.61 W/(m K) along a, 0.57 along b and 0.63 along c, and its principal values are 0.57, 0.58 and 0.63. The lowest lies along b.", "The heat capacity is 2.80 MJ/(m³ K). In displacements as large as classical thermal motion's, the cubic forces are 39% of the harmonic ones. The strongest bonds set that figure, which says little of a loosely held atom. Over all the modes, most of which carry little heat, the phonons' widths are on average 46.1% of their frequencies, and would be 27.0% without four-phonon scattering. Four-phonon collisions make 38% of the scattering of those that carry the heat.", "Half of the heat is carried by phonons below 30 cm⁻¹, and nine tenths below 184, in a spectrum that reaches 514 and whose widest gap runs from 413 to 478. Half is carried by free paths of over 0.55 nm, in modes that hold 1.6% of the heat capacity. Half is carried by phonons that are faster than 1.2 km/s, and half by those that live longer than 0.40 ps. These medians follow whichever modes still carry the heat, so more scattering can raise them.", "By frequency, in steps of 50 cm⁻¹ from zero, the shares of the heat are 65, 17, 7, 2, 3, 1 and 3%, with 3% above 350. By branch, counted from the lowest at each wavevector, the first 6 carry 24, 21, 9, 3, 5 and 3%, and the other 54 together 35%.", "These are the 8 modes with the largest shares of the heat on this mesh of 315 wavevectors, each with its number of equivalent wavevectors, its frequency, speed and lifetime, and their joint share: branch 3 at q = (0, 0, 1/5), ×2, 27 cm⁻¹, 3.1 km/s, 1.6 ps, 2.7%; branch 1 at q = (0, 0, 1/5), ×2, 8 cm⁻¹, 1.9 km/s, 4.1 ps, 2.6%; branch 2 at q = (0, 1/7, 0), ×2, 12 cm⁻¹, 1.5 km/s, 5.6 ps, 2.4%; branch 1 at q = (1/9, 1/7, 0), ×4, 9 cm⁻¹, 1.3 km/s, 3.9 ps, 2.2%; branch 3 at q = (1/9, 0, −1/5), ×2, 25 cm⁻¹, 3.1 km/s, 1.2 ps, 2.1%; branch 1 at q = (1/9, 0, −1/5), ×2, 8 cm⁻¹, 1.9 km/s, 3.4 ps, 2.1%; branch 2 at q = (0, 1/7, 1/5), ×4, 17 cm⁻¹, 1.5 km/s, 2.8 ps, 2.0%; branch 2 at q = (1/9, 1/7, 0), ×4, 16 cm⁻¹, 1.5 km/s, 2.9 ps, 2.0%. The modes nearest Γ also stand for the longer waves that the mesh misses, so their shares, and those of the lowest frequencies, depend on the mesh. The four-phonon rates are sampled at random, so the lifetime and share of a mode that is scattered mostly that way can be far off.", "It would be 12% higher without four-phonon scattering, the same with one isotope of each element, and the same by relaxation times, which treat every collision as resisting the flow. Tunnelling between modes gives 85% of it, or 0.50 W/(m K), which is left out of the shares of the heat above. In grains of 100 nm, whose walls scatter every phonon, it is 0.59 W/(m K), or 100% as much. That includes 0.50 W/(m K) of tunnelling, which was calculated again with the walls' scattering added to the modes' widths. Of the heat in those grains, tunnelling aside, half is carried below 31 cm⁻¹ and nine tenths below 190, and the lowest three branches carry 52%. With tunnelling, the conductivity within such a grain is 0.61 W/(m K) along a, 0.56 along b and 0.63 along c. Tunnelling isn't calculated again for the mean values without four-phonon scattering and with one isotope of each element, but is held at 0.50 W/(m K).", "By the fitted force constants, the lowest optical mode at Γ is 31 cm⁻¹, with 60% of its kinetic energy on Ag (42% on Ag2 and 17% on Ag1), 21% on Pd and 20% on F; and the lowest mode of the waves that double the cell, at q = (1/2, 0, 0), is 5 cm⁻¹, with 71% of its kinetic energy on Ag (38% on Ag1 and 33% on Ag2) and 29% on F (13% on F2 and 12% on F3). Under 40 cm⁻¹ the fit can be off by tens of cm⁻¹, and can hide a weak instability. A mode can be low because its atoms are heavy, so these shares needn't show which atom is held most loosely.", "At 600 K its phonons are strongly damped. Heat then also shifts their frequencies, which is left out, and can change the value by a third or more.", "In its harmonic spectrum, by frozen waves, a mode at Γ or on the zone's boundary is too soft, beside the calculation's noise, to be sure of its frequency or that it's real.", "The remaining notes are on the crystal's structure and ground state.", "Without a U, the gap in r²SCAN of a compound with moments on an open d shell can be several times too narrow."]}, "run_times": {"this_property": ["Drawing of randomly displaced supercells: 3 s on 4 vCPUs (Intel Xeon).", "r²SCAN single point, 74 runs (spin-polarised): from 52 s (60 atoms, 3×3×3 k-mesh) to 5.7 min (100 atoms, 18 k-points) on 16 vCPUs (Intel Xeon), summing to 3.6 h.", "PBEsol+U single point, 7 runs (20 atoms, spin-polarised): from 15 s (24 k-points, light settings) to 31 s (36 k-points) on 4 vCPUs (Intel Xeon), summing to 2.2 min.", "PBEsol+U single point, 2 runs (20 atoms, spin-polarised): 27 s (140 k-points) and 30 s (192 k-points) on 16 vCPUs (Intel Xeon).", "PBEsol+U search for the lowest filling of the orbitals, 2 runs (20 atoms, 12 k-points, spin-polarised, light settings): 13 s to 1.8 min each on 4 vCPUs (Intel Xeon).", "PBEsol+U relaxation (20 atoms, 72 k-points, spin-polarised, 7 steps): 30 s on 16 vCPUs (Intel Xeon).", "PBEsol+U single point (20 atoms, 24 k-points, spin-polarised, light settings): 18 s on 4 vCPUs (Intel Xeon).", "PBEsol+U single point with band energies, 2 runs (20 atoms, 140 k-points, spin-polarised): 31 s (bands at 48 k-points) and 91 s (bands at 149 k-points) on 16 vCPUs (Intel Xeon).", "PBEsol+U DFPT permittivity and Born charges with their ground state (20 atoms, 140 k-points, further k-points of its own for the field's response, spin-polarised): 2.9 min on 16 vCPUs (Intel Xeon).", "phono3py and FourPhonon, phonon Boltzmann transport with three-phonon scattering and randomly sampled four-phonon processes, after a fit of force constants to given forces (20 atoms, 315 three-phonon q-points): 4.7 min on 16 vCPUs (Intel Xeon).", "Together these used 60 vCPU-hours."]}}